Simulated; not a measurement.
{"formula": "P2S7", "space_group": "P2_1/c", "property": "point defect", "of": {"defect": "As on S's site", "site": ["S", "4e", 0.404, 0.7404, 0.6605]}, "method": {"name": "DD-RSH-CAM supercell at one k-point, with the atoms held where r²SCAN+rVV10 left them after a search in PBEsol, and corrected for its size", "program": "VASP 6.6.1, with our DFT code for the band gap and the permittivities, and pydefect 0.10.1 for the correction", "known_error": "Four deep acceptors' levels were 0.4 to 1.2 eV deeper than measured."}, "notes": ["Only the nearest neighbours are listed, so longer bonds may be left out.", "The remaining notes are on the crystal's structure and ground state.", "The gap in r²SCAN+rVV10 is typically 20 to 30% too narrow, by our tests."], "structure": {"cell": {"a": 6.506, "b": 10.755, "c": 12.64, "beta": 93.64}, "sites": [["P", "4e", 0.02, 0.1824, 0.1005], ["P", "4e", 0.3432, 0.7059, 0.8197], ["S", "4e", 0.0325, 0.6461, 0.8224], ["S", "4e", 0.0766, 0.2204, 0.9414], ["S", "4e", 0.1533, 0.6571, 0.1058], ["S", "4e", 0.2336, 0.0708, 0.1548], ["S", "4e", 0.2875, 0.6205, 0.3942], ["S", "4e", 0.404, 0.7404, 0.6605], ["S", "4e", 0.4476, 0.0969, 0.6187]], "relaxed_in": "r²SCAN+rVV10", "starting_structure": "a calculated one from the Materials Project"}, "values": {"host_band_gap_eV": 3.7, "stable_charges": [1, 0, -1], "transition_levels": [{"charges": "+1/0", "above_valence_band_eV": 1.2, "below_conduction_band_eV": 2.5}, {"charges": "0/-1", "above_valence_band_eV": 2.44, "below_conduction_band_eV": 1.26}]}, "ground_state": {"method": "r²SCAN+rVV10", "program": "our DFT code", "energy_above_hull_meV_per_atom": 0, "magnetic_order": "none"}, "notes_on_the_results": {"notes": ["Charges from +1 to −1 were calculated, in a supercell of 72 atoms whose images lie 12.6 Å apart. There, at one mean-value k-point, away from Γ, VASP relaxed twelve defect structures with PBEsol, and then, with r²SCAN+rVV10, the best at each charge that the defect held. A relaxation stops, often at its first step in the second functional, once it is predicted to gain under 4 meV more in the first or 8 meV in the second, and that gain is counted. One that runs out of steps may have up to 50 meV left. The size correction (after Kumagai and Oba) uses a static permittivity of 4.6 to 6.9 by axis. Of three sites it is on the one that is lowest at a charge of −1, by 0.02 and 0.45 eV in PBEsol. Its other charges were started only there, and on another site its levels may differ. Of the seven sites that S has, only three were calculated.", "VASP then ran DD-RSH-CAM on three of the defect's structures and on the perfect cell, with the atoms held. Those are the states that were stable in r²SCAN or might become so, and the hybrid hasn't tested any other charge. The valence-band top is the perfect cell's highest level, moved by r²SCAN's step from its k-point to the true top, and the gap of 3.7 eV is DD-RSH-CAM's by our DFT code. DD-RSH-CAM's share of exact exchange falls from 100% at short range to 20% at long range, which is the inverse of the crystal's electronic permittivity, and is half way between at 0.4 Å.", "As the Fermi level rises through the gap, the defect's charge goes from +1 to 0, then −1. (+1/0) lies 1.20 eV above the valence-band top and 2.50 eV below the conduction-band bottom. (0/−1) lies 2.44 eV above the valence-band top and 1.26 eV below the conduction-band bottom.", "Counting from the valence-band top, the study from r²SCAN+rVV10's energies, in HSE06's gap of 3.0 eV, has (+1/0) at 0.76 eV; (0/−1) at 1.91 eV. That puts (+1/0) 2.20 eV and (0/−1) 1.06 eV below HSE06's conduction-band bottom.", "At a charge of −1, it has 1 S at 2.21 Å and 1 P at 2.24 Å, where S had 1 S at 2.05 Å and 1 P at 2.11 Å, and lies 0.4 Å off the site. At a charge of 0, with one unpaired electron and 74% of the atoms' spin on one As, it has 1 S at 2.25 Å and 1 P at 2.34 Å, where S had 1 S at 2.05 Å and 1 P at 2.11 Å, and lies 0.3 Å off the site. At a charge of +1, it has 2 S at 2.31 to 2.39 Å and 1 P at 2.43 Å, where S had 1 S at 2.05 Å and 1 P at 2.11 Å, and lies 1.4 Å off the site, and 3 S atoms have moved 0.6 to 0.8 Å off their sites."]}, "run_times": {"this_property": ["Our DFT code, r²SCAN DFPT permittivity and Born charges with their ground state (36 atoms, 24 k-points, further k-points of its own for the field's response): 60 s on 16 vCPUs (AMD EPYC).", "Our DFT code, RPA@r²SCAN dielectric matrix at one q-point with its ground state (36 atoms, 2 k-points, 3,682 empty bands, 100 eV screening cutoff): 8.2 min on 16 vCPUs (AMD EPYC).", "Our DFT code, DD-RSH-CAM single point (36 atoms, 8 k-points): 2.5 min on 32 vCPUs (AMD EPYC).", "Our DFT code, DD-RSH-CAM's screened stand-in single point with band energies (36 atoms, 8 k-points, bands at 2 k-points): 4.7 min on 32 vCPUs (AMD EPYC).", "Our DFT code, r²SCAN single point (36 atoms, 12 k-points): 14 s on 4 vCPUs (AMD EPYC).", "Our DFT code, r²SCAN single point (36 atoms, 54 k-points): 11 s on 16 vCPUs (AMD EPYC).", "Our DFT code, r²SCAN single point with band energies, 3 runs (36 atoms, 12 k-points): from 10 s (bands at 9 k-points) to 25 s (bands at 61 k-points) on 16 vCPUs (AMD EPYC), summing to 51 s.", "Our DFT code, HSE06 single point with band energies (36 atoms, 8 k-points, bands at 2 k-points): 2.9 min on 32 vCPUs (AMD EPYC).", "Our DFT code, r²SCAN single point with band energies (36 atoms, 24 k-points, bands at 4 k-points): 12 s on 16 vCPUs (AMD EPYC).", "Our DFT code, r²SCAN DFPT Γ-point phonons, permittivity and Born charges with their ground state (36 atoms, 24 k-points, further k-points of its own for the field's response): 3.0 min on 16 vCPUs (AMD EPYC).", "pydefect, finite-size charge corrections, 13 runs: 2 to 3 s each on 4 vCPUs (AMD EPYC), summing to 35 s.", "Its runs, timed or not, include those on the perfect crystal, and the semilocal search for the defect's structures."]}}